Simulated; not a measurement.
{"material": "amorphous Si₁₃Se₈₇", "nominal_atomic_percent": {"Se": 87.0, "Si": 13.0}, "how_its_cells_were_made": "A learned potential (a NEP) cooled 6 melts of about 100 atoms (starting temperature 1200 K) at 0.7 K/ps, under 0.3 GPa, and another, PET-MAD, annealed them. VASP, in r²SCAN+rVV10 without spin, then relaxed each glass's atoms and volume at 0 K. The melts were cooled under a load, which was chosen to bring six trial glasses near their measured densities. So fast a quench leaves more disorder than a real glass has, and the composition may really crystallise or unmix.", "cell": "Number 5 of 6. One cell's values scatter about the glass's.", "atoms_in_the_cell": {"Se": 87, "Si": 13}, "structure": {"method": "A learned potential's quench, last relaxed in r²SCAN+rVV10 by our DFT code.", "cubic_cell_side_angstrom": 14.521, "positions_angstrom": {"Se": [[0.05, 3.82, 1.62], [10.71, 3.58, 2.05], [12.93, 5.93, 6.66], [4.37, 2.44, 4.77], [12.77, 3.41, 3.12], [2.68, 6.43, 11.26], [10.42, 12.95, 7.28], [7.74, 3.54, 4.42], [13.39, 0.06, 6.32], [10.88, 5.28, 9.43], [9.36, 11.7, 0.36], [4.08, 0.25, 13.64], [4.97, 6.94, 14.05], [1.17, 8.68, 4.05], [12.71, 10.71, 5.47], [6.29, 3.51, 8.01], [6.48, 2.77, 1.2], [0.32, 14.42, 2.76], [4.17, 3.19, 0.96], [3.92, 12.79, 0.35], [12.33, 10.2, 1.68], [6.67, 13.61, 2.8], [7.45, 14.04, 13.06], [12.05, 12.19, 8.83], [7.83, 6.79, 7.69], [0.88, 2.67, 4.97], [3.01, 6.57, 0.77], [10.73, 2.84, 6.41], [0.98, 9.25, 14.26], [6.22, 10.45, 12.9], [1.9, 12.52, 9.91], [5.01, 10.96, 6.3], [3.44, 7.97, 4.62], [9.28, 4.66, 5.76], [8.66, 1.1, 9.82], [7.27, 8.58, 9.27], [4.33, 13.43, 2.57], [1.4, 9.45, 11.95], [9.66, 0.39, 3.62], [13.64, 7.78, 9.93], [7.72, 4.63, 0.56], [2.59, 1.73, 8.24], [4.67, 9.82, 4.12], [6.97, 5.82, 11.45], [3.25, 10.21, 7.56], [12.1, 10.05, 12.69], [3.59, 4.26, 10.79], [9.31, 11.45, 11.11], [2.61, 13.83, 5.64], [3.83, 7.96, 8.06], [0.14, 4.22, 9.89], [10.81, 2.72, 12.0], [11.37, 13.74, 12.75], [9.64, 7.91, 0.1], [5.71, 10.26, 0.66], [3.73, 5.02, 2.38], [11.06, 12.99, 3.52], [14.48, 6.76, 3.78], [14.43, 9.24, 8.24], [9.27, 9.07, 5.01], [12.74, 14.02, 0.08], [6.93, 0.38, 6.52], [7.36, 12.03, 9.89], [8.21, 4.35, 12.75], [5.23, 0.37, 9.99], [1.87, 1.12, 13.76], [11.95, 0.86, 11.17], [4.4, 7.75, 10.33], [10.71, 8.78, 8.03], [8.44, 9.96, 3.08], [13.51, 2.63, 8.58], [2.85, 11.31, 11.66], [6.39, 8.02, 1.02], [0.98, 12.11, 2.88], [1.27, 11.94, 5.21], [0.1, 12.6, 14.2], [14.49, 6.14, 1.44], [8.44, 7.74, 11.07], [0.23, 13.93, 10.75], [12.62, 3.6, 13.31], [7.35, 7.65, 5.64], [12.64, 5.9, 12.99], [10.07, 1.38, 1.53], [1.32, 1.34, 11.52], [2.66, 5.04, 7.06], [7.37, 11.87, 4.21], [11.78, 6.8, 0.48]], "Si": [[7.22, 14.13, 10.8], [12.01, 4.15, 7.76], [6.76, 1.35, 8.59], [0.69, 0.39, 4.96], [12.05, 6.99, 8.49], [2.72, 2.91, 6.28], [13.61, 10.58, 14.34], [6.33, 2.52, 5.96], [2.24, 3.87, 9.0], [10.76, 9.89, 0.02], [11.99, 12.91, 5.59], [12.44, 10.24, 7.7], [8.07, 11.81, 13.01]]}}, "density": {"method": "The volume that VASP's r²SCAN+rVV10 gave after the learned potential's quench.", "known_error": "It was about 4% under the measured density in 32 chalcogenide glasses and films.", "g_per_cm3": 3.92}, "thermal_conductivity": {"method": "Calculated by the harmonic theory of Allen and Feldman, in r²SCAN+rVV10 without spin, by our plane-wave PAW DFT code. That relaxed the cell's atoms again at its volume, to 0.003 eV/Å, and found its force constants by perturbation theory, at 300 eV and Γ. They were interpolated to 4×4×4 wavevectors, with the long-ranged forces of the Born charges. A mode's diffusivity sums its couplings to the others by the heat flux, and we gave that sum's delta function a Gaussian's standard deviation of 0.39 meV, which is four spacings of the lower half of the modes. The modes have Bose–Einstein statistics, and the structure is frozen at every temperature. Anharmonicity, the long free paths of sound waves, any electrons' heat and a film's interfaces are left out.", "known_error": "It usually reads low, and it failed its check on changes. For about 35 chalcogenide glasses and films at room temperature, it gave a median of about 0.75 of the measured value, and 0.6 to 1.15 for eight in ten. Most bulk selenides read about 0.7, as did Ge₂Sb₂Te₅, the best-measured film, while one laboratory's films and two Te-rich glasses mostly read high. It followed the changes among bulk Ge–Ga–Se glasses, but among like tellurides it did worse than assuming none. Other temperatures are unchecked, and many such glasses soften or crystallise below 600 K.", "at_300_k_w_per_m_k": 0.127, "along_x_y_and_z_at_300_k_w_per_m_k": [0.133, 0.142, 0.106], "by_temperature_w_per_m_k": {"100 K": 0.115, "150 K": 0.121, "200 K": 0.124, "250 K": 0.126, "300 K": 0.127, "400 K": 0.128, "500 K": 0.128, "600 K": 0.129}}, "dielectric_response": {"method": "Perturbation theory in r²SCAN+rVV10 by our DFT code, on one shifted k-point, with the ions' part from the harmonic modes at Γ. One soft mode can dominate that part in a cell.", "known_error": "These weren't checked against measurements, and defect levels in a quenched cell's gap can inflate them. In 99 chalcogenide cells the electronic constant was a median 6% above that of a method in VASP, and the static one 9%.", "electronic_dielectric_constant": 6.2, "static_dielectric_constant": 7.48, "mean_born_charges_e": {"Se": -0.34, "Si": 2.27}}, "run_times": ["r²SCAN+rVV10 relaxation, perturbation theory with a field and Allen–Feldman sums in our DFT code (100 atoms): 1,117 s on 16 vCPUs (Intel Xeon)."]}